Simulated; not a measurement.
{"formula": "Ti12AgIn3", "space_group": "P4/mmm", "property": "electric field gradients and quadrupole couplings", "method": {"name": "r²SCAN", "program": "dft", "known_error": "In our tests on 74 crystals, none a known magnet or with a U, 83 quadrupole couplings lay typically 10% from the measured ones, but small ones can be far off, and in four salts with nearly degenerate d orbitals Fe's Mössbauer splittings were mostly 1.6 to 3 times too large."}, "notes": ["The gradients are for atoms at rest. Vzz is the tensor's principal value of largest size. A coupling is the size of eQVzz/h, for the isotope's tabulated quadrupole moment Q (Stone, IAEA, INDC(NDS)-0833, 2021). A site's number counts its element's sites in the structure's order.", "Spin–orbit coupling is left out, which can move the gradients at and beside In. In our tests it moved some heavy elements' by next to nothing, and Bi's in Bi₂Se₃ by over half.", "The gradients are those of the magnetic state, whose order, uneven filling of the orbitals or slight distortion can give a site a gradient or an asymmetry that the structure's symmetry forbids. Where it makes a site's atoms differ, the largest is given. An NQR line leaves out the hyperfine field of that order, which would split it.", "The remaining notes are on the crystal's structure and ground state.", "r²SCAN can give a metal moments that are too large, or that the real one lacks, and can choose the wrong order."], "caution": "Some of these results are doubtful; see the notes after them.", "values": {"sites": {"Ti1": {"Vzz_1e21_V_per_m2": 0.19, "asymmetry": 0.0, "isotope": "49Ti", "quadrupole_coupling_size_MHz": 1.16, "highest_NQR_line_MHz": 0.249}, "Ti2": {"Vzz_1e21_V_per_m2": -1.42, "asymmetry": 0.0, "isotope": "49Ti", "quadrupole_coupling_size_MHz": 8.51, "highest_NQR_line_MHz": 1.82}, "Ti3": {"Vzz_1e21_V_per_m2": -1.16, "asymmetry": 0.0, "isotope": "49Ti", "quadrupole_coupling_size_MHz": 6.94, "highest_NQR_line_MHz": 1.49}, "Ti4": {"Vzz_1e21_V_per_m2": -0.41, "asymmetry": 0.2, "isotope": "49Ti", "quadrupole_coupling_size_MHz": 2.45, "highest_NQR_line_MHz": 0.523}, "Ti5": {"Vzz_1e21_V_per_m2": -1.4, "asymmetry": 0.13, "isotope": "49Ti", "quadrupole_coupling_size_MHz": 8.35, "highest_NQR_line_MHz": 1.79}, "Ag": {"Vzz_1e21_V_per_m2": 1.26, "asymmetry": 0.0}, "In1": {"Vzz_1e21_V_per_m2": -0.04, "asymmetry": 0.0, "Vzz_axis": "along c", "isotope": "115In", "quadrupole_coupling_size_MHz": 0.755, "highest_NQR_line_MHz": 0.126}, "In2": {"Vzz_1e21_V_per_m2": -0.13, "asymmetry": 0.0, "Vzz_axis": "along c", "isotope": "115In", "quadrupole_coupling_size_MHz": 2.33, "highest_NQR_line_MHz": 0.389}}}, "structure": {"cell": {"a": 4.217, "c": 16.512}, "sites": [["Ti", "1a", 0, 0, 0], ["Ti", "1b", 0, 0, 0.5], ["Ti", "2g", 0, 0, 0.245], ["Ti", "4i", 0, 0.5, 0.119], ["Ti", "4i", 0, 0.5, 0.3724], ["Ag", "1c", 0.5, 0.5, 0], ["In", "1d", 0.5, 0.5, 0.5], ["In", "2h", 0.5, 0.5, 0.246]], "relaxed_in": "r²SCAN", "starting_structure": "a calculated one from the Alexandria database"}, "ground_state": {"method": "r²SCAN", "program": "dft", "energy_above_hull_meV_per_atom": 32, "magnetic_order": "ferromagnetic"}, "notes_on_the_results": {"notes": ["At In1, a coarser mesh of k-points changes the gradient by 28%.", "At Ti1, Ti2, Ti3, Ti4, Ti5 and Ag, a coarser mesh of k-points may change the gradient by up to a quarter, or by 0.04 × 10²¹ V/m² where it is small."]}, "run_times": {"this_property": ["r²SCAN single point with electric field gradients (16 atoms, 676 k-points, spin-polarised): 3.3 min on 32 vCPUs (Intel Xeon).", "r²SCAN single point with electric field gradients, 5 runs (16 atoms, spin-polarised): from 49 s to 8.8 min (both of those: 288 k-points) on 16 vCPUs, summing to 14 min.", "r²SCAN single point (16 atoms, 726 k-points, spin-polarised): 2.7 min on 16 vCPUs (AMD EPYC).", "Together these used 6.1 vCPU-hours."]}}